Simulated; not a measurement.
{"formula": "RhSbS3", "space_group": "P2_1/m", "property": "one free layer's structure and bands, and the energy to peel it off the crystal", "method": {"name": "r²SCAN+rVV10, with HSE06 for the gap that is marked so", "program": "dft", "known_error": "In our tests its exfoliation energies lay within the wide scatter of measurements for three crystals and 35% under the one measurement for a fourth, the gaps of 11 monolayers were on average a fifth narrower than tunnelling spectra give on a substrate (which itself narrows them), and the ionisation energies of three dichalcogenides were within 0.15 eV of the usual values on a substrate, so that with the narrow gaps their affinities came out 0.4 to 0.6 eV too large, while wide-gap BN's ionisation energy was 1.5 eV too small. Those tests were all without HSE06."}, "notes": ["X lies along the layer's a, and Y along its b.", "The layer's other figures leave out spin–orbit coupling.", "The shortest contact between the crystal's layers is S–S.", "The layer was relaxed with about 14 Å of vacuum between its images, keeping its symmetry, and wasn't tested for distortions or unstable vibrations. Its cell is converged to about 0.3% by its stress, with any steps made between relaxations in fixed cells.", "The space group and the ground state are the bulk crystal's, as are the sizes of the errors in the later notes, though their warnings about the method hold for the layer too."], "caution": "Some of these results are doubtful; see the notes after them.", "values": {"exfoliation_energy_meV_per_Å2": 19.1, "exfoliation_energy_meV_per_atom": 44, "exfoliation_energy_from_a_better_stacking_meV_per_Å2": 20.0, "layer_band_gap_eV": 0.44, "layer_gap_is_direct": false, "layer_least_direct_gap_eV": 0.73, "layer_valence_top_at": "a point 0.2 of the way from Γ to X", "layer_conduction_bottom_at": "a point 0.6 of the way from Γ to X", "layer_band_gap_hse06_eV": 1.06, "layer_band_gap_with_spin_orbit_eV": 0.44, "layer_ionisation_energy_eV": 5.22, "layer_electron_affinity_eV": 4.78, "layer_magnetic_order": "none", "layer_thickness_between_outermost_nuclei_Å": 6.11, "layer_strain_when_freed_percent": 0.0, "layer_spacing_in_the_crystal_Å": 8.96, "shortest_contact_between_layers_Å": 3.69}, "structure": {"free_layer": {"layer_group_in_its_standard_setting": "p2_1/m11", "cell": {"a": 3.637, "b": 6.323, "gamma": 90.0}, "columns": ["element", "x", "y", "height_Å"], "atoms": [["Rh", 0.75, 0.082, -1.486], ["Rh", 0.25, 0.918, 1.486], ["Sb", 0.25, 0.5861, -1.799], ["Sb", 0.75, 0.4139, 1.799], ["S", 0.75, 0.3953, -3.054], ["S", 0.25, 0.9392, -2.849], ["S", 0.25, 0.1931, -0.105], ["S", 0.75, 0.8069, 0.105], ["S", 0.75, 0.0608, 2.849], ["S", 0.25, 0.6047, 3.054]], "relaxed_in": "r²SCAN+rVV10"}, "bulk_crystal": {"cell": {"a": 6.323, "b": 3.637, "c": 8.96, "beta": 90.41}, "sites": [["Rh", "2e", 0.0804, 0.25, 0.3339], ["Sb", "2e", 0.4143, 0.25, 0.6999], ["S", "2e", 0.0632, 0.25, 0.8185], ["S", "2e", 0.3911, 0.25, 0.1613], ["S", "2e", 0.8066, 0.25, 0.5119]], "relaxed_in": "r²SCAN+rVV10", "starting_structure": "a calculated one from the Alexandria database"}}, "ground_state": {"method": "r²SCAN+rVV10", "program": "dft", "energy_above_hull_meV_per_atom": 100, "magnetic_order": "none"}, "notes_on_the_results": {"notes": ["By an estimate from runs of rigid layers, the crystal would gain 0.9 meV/Å² by sliding its layers to another stacking.", "Where the edges lie is less sure than the gap, since other valleys may come close.", "In HSE06, by the DFT code, at the same positions and without spin–orbit coupling, the layer's gap is 1.06 eV, indirect by 0.17 eV. The crystal's gap in HSE06 is 0.64 eV.", "In the DFT code's r²SCAN+rVV10, the layer's gap is 0.44 eV with spin–orbit coupling and 0.44 eV without.", "The remaining notes are on the crystal's structure and ground state.", "Another structure of this formula, one from Alexandria in space group Pnma, lies 96 meV per atom below the crystal.", "In r²SCAN+rVV10, a gap as narrow as this crystal's is often half the real one, or less."]}, "run_times": {"this_property": ["r²SCAN+rVV10 single point, 10 runs (10 atoms): from 8 s (135 k-points, cell with vacuum) to 37 s (1,080 k-points) on 16 vCPUs (AMD EPYC), summing to 3.8 min.", "r²SCAN+rVV10 single point, 2 runs (10 atoms): 10 s (30 k-points) and 14 s (45 k-points, cell with vacuum) on 4 vCPUs (AMD EPYC).", "r²SCAN+rVV10 relaxation in a fixed cell, 3 runs (10 atoms, 135 k-points, cell with vacuum): from 14 s (5 steps) to 17 s (6 steps) on 16 vCPUs (AMD EPYC), summing to 47 s.", "r²SCAN+rVV10 single point with band energies, 6 runs (10 atoms, 45 k-points, cell with vacuum): from 7 s (bands at 25 k-points) to 14 s (bands at 113 k-points) on 16 vCPUs (AMD EPYC), summing to 63 s.", "HSE06 single point with band energies (10 atoms, 30 k-points, bands at 5 k-points): 30 s on 32 vCPUs (AMD EPYC).", "HSE06 single point with band energies (10 atoms, 72 k-points, bands at 8 k-points): 18 s on 16 vCPUs (AMD EPYC).", "HSE06 single point (10 atoms, 72 k-points): 17 s on 16 vCPUs (AMD EPYC).", "r²SCAN+rVV10+SOC single point with band energies (10 atoms, 30 k-points, bands at 16 k-points): 16 s on 16 vCPUs (AMD EPYC).", "Together these used 2.0 vCPU-hours."]}}